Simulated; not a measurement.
{"formula": "C", "crystal": "diamond", "space_group": "Fd-3m", "property": "how much a point defect lowers the lattice thermal conductivity", "of": {"defect": "B between the atoms", "charge": 1, "unpaired_electrons": 0, "masses_amu": {"B": 10.8}, "1e20_per_cm3_as_percent_of_the_atoms": 0.056}, "series": ["Defects between the atoms in diamond, at a charge of +1, as scatterers of heat", "B between the atoms in diamond, at each charge, as a scatterer of heat", "B between the atoms in different crystals, at a charge of +1, as a scatterer of heat"], "method": {"programs": "VASP 6.6.1 for the forces, phono3py 4.13 for three-phonon scattering and the Boltzmann equation, FourPhonon 1.3 for four-phonon scattering, and our own scripts for the sum over the three lowest branches, isotope scattering (by Tamura's formula), relaxations, force constants and T-matrix", "steps": ["The defect's spin and starting structure were taken from a separate search of ours in VASP, among several structures. By that search's energies in r²SCAN, set against HSE06's band edges, this is its stable charge for Fermi levels from 0 to 1.21 eV above the valence-band top, in a gap of 5.3 eV.", "It was relaxed in r²SCAN in supercells of 64 and 216 sites, and from r²SCAN's structure in HSE06 and in PBEsol in 64, each at that method's own lattice constants, in a uniform background charge. Since one k-point can distort a defect in the small supercell, r²SCAN relaxed it there with 4 symmetric ones, and the force that one alone then leaves was taken out of the other two methods' relaxations. Its distances and stretching constants are given for the large supercell in r²SCAN, and for the small one in the other two.", "In each of those, force constants were calculated for the guest and its first neighbours, and for any far-moved or spin-bearing atoms and their neighbours, by moves of ±0.02 Å, with symmetry used for equivalent atoms. In r²SCAN's small supercell that was done for the nearest 16 atoms, out to about the second neighbours, and every method takes the outer ones' part from there. HSE06 and PBEsol take the change from the small supercell to the large one from r²SCAN. Further out, to about 7 Å, the change in the force constants comes from the defect's strain and the pure crystal's third-order constants.", "Each phonon's rate of scattering is the T-matrix's, which holds to all orders for one defect in an endless crystal (after Mingo and others, 2010). It's averaged over the defect's orientations, multiplied by the concentration, and added to the phonon's other rates. A rate that is given for a frequency is a weighted mean over the phonons within about 12% of it, each scaled to it as the fourth power (or within about 20% and as the square, for the pure crystal's). So near a sharp resonance it can be far from the rate at that very frequency. Mass and bonds interfere, so their separate parts don't add up to the whole. A resonance here is a frequency at which one scattering channel's phase shift rises through an odd multiple of π/2, where that channel scatters as strongly as it can. It may be sharp or very broad, and is counted only if the shift goes on by at least 0.1π before it falls back. The shifts are found with the crystal's spectrum smoothed over about 0.2% of its highest frequency, so a resonance that needs a sharper feature of that spectrum, such as a flat band's edge, isn't counted. In 200 tests on coarser grids of frequencies and wavevectors, 96% gave the same result within 3%. In the others the lowest resonance moved by up to 60%, or was found on only one grid.", "The pure crystal was relaxed in each method, at 0 K and with no thermal expansion. HSE06's was relaxed in r²SCAN with the hybrid's change in the forces and stress added, as found in a supercell of 64 atoms.", "Its harmonic force constants come from moving each atom by ±0.02 Å, in r²SCAN in a supercell of 216 atoms. HSE06's and PBEsol's are those, plus the method's own difference from r²SCAN in 64 atoms. Each supercell has one k-point, away from Γ, and a cutoff of 420 eV.", "Its third- and fourth-order constants were fitted to the forces in small, randomly shaken supercells, in r²SCAN and in PBEsol. HSE06 has no fit of its own. It takes r²SCAN's, with the third order multiplied by 1.06, the ratio of the two methods' cubic forces in one shaken supercell.", "The conductivity is the lattice's alone, with three-phonon, four-phonon and natural isotope scattering, and is a mean over directions unless one is named. Relaxation times were summed over a mesh of 29,791 wavevectors, except in the three lowest branches, which our own script summed over 6,000 distinct ones that crowd towards Γ. There the three- and four-phonon rates are interpolated, with the three-phonon ones near Γ calculated on meshes two and four times as fine. For longer waves than were calculated, both are taken to fall as the square of the frequency. What the full solution of the Boltzmann equation adds to the relaxation times' result was taken from a mesh of 9,261 wavevectors, and the tunnelling between branches was added."], "known_error": "This method missed our pass mark against measurements at 300 K. For 11 impurities that give few free carriers, r²SCAN's added thermal resistivity is typically off by a factor of 1.6, either way, where the mark was 1.5. The worst three are off by 2.5 to 3, and the conductivity itself typically by 22%. Of 21 pairs of their samples that differ clearly, 15 are in the right order. A twelfth impurity gave no result. No interstitial is in that check. It's much worse for dopants that give free carriers. For five in Si, 3C-SiC and GaN, the measured added resistivity is typically four times r²SCAN's, and can be far more, probably because the carriers' own scattering is left out. So these values aren't those of a crystal with that many free carriers. The change in the force constants is cut off beyond the nearest atoms, in every method alike. Against r²SCAN's own forces for a frozen sound wave, on ten dopants, that put the bonds' part of the scattering off by about 10% in the middle of the acoustic band, and by a typical factor of 1.5 (2.7 at worst) at the lowest frequencies tested, either way. Against published calculations of 12 defects, r²SCAN's added resistivity is within 40% for nine. For three shallow dopants it's about two to four times smaller than theirs, which we haven't explained."}, "results": {"r²SCAN": {"mean_conductivity_at_300_K_without_free_carriers_W_per_m_K": {"pure": 2250, "1e17 per cm³": 2230, "1e18 per cm³": 2070, "1e19 per cm³": 1340, "1e20 per cm³": 482, "1e21 per cm³": 146}, "defects_per_cm3_that_lower_it_by": {"a tenth": 1.3e+18, "half": 1.6e+19}, "with_1e20_defects_per_cm3": {"fall_at_300_K_percent": 79, "added_thermal_resistivity_at_300_K_m_K_per_kW": 1.6, "conductivity_at_300_K_with_part_of_the_scattering_W_per_m_K": {"the change of the bonds alone, as if the guest had no mass": 505}, "other_conductivities_W_per_m_K": {"at 200 K": {"pure": 4770, "with_defects": 765}, "at 400 K": {"pure": 1540, "with_defects": 428}, "at 600 K": {"pure": 964, "with_defects": 383}, "with boundaries that limit free paths to 20 nm, at 300 K": {"pure": 77.9, "with_defects": 59.8}, "with boundaries that limit free paths to 100 nm, at 300 K": {"pure": 314, "with_defects": 149}, "with boundaries that limit free paths to 1000 nm, at 300 K": {"pure": 1220, "with_defects": 264}}, "below_which_half_of_the_heat_is_carried_by_relaxation_times_at_300_K": {"frequency_THz": {"pure": 14}, "free_path_nm": {"pure": 500}}, "mean_scattering_rates_of_phonons_at_300_K_per_ns": {"4 THz": {"by_the_defects": 3.8, "by_their_bonds_alone": 3.4, "in_the_pure_crystal": 4.3}, "6 THz": {"by_the_defects": 39, "by_their_bonds_alone": 29, "in_the_pure_crystal": 8.7}, "8 THz": {"by_the_defects": 270, "by_their_bonds_alone": 160, "in_the_pure_crystal": 13}, "12 THz": {"by_the_defects": 230, "by_their_bonds_alone": 250, "in_the_pure_crystal": 19}, "16 THz": {"by_the_defects": 180, "by_their_bonds_alone": 130, "in_the_pure_crystal": 21}, "24 THz": {"by_the_defects": 110, "by_their_bonds_alone": 110, "in_the_pure_crystal": 40}}}, "lowest_resonance": {"frequency_THz": 8.8}, "the_guest's_neighbours": [{"to": "1 C", "distance_Å": 1.32, "stretching_constant_eV_per_Å2": 58.0}, {"to": "2 C", "distance_Å": 1.46, "stretching_constant_eV_per_Å2": 30.2}], "principal_stiffnesses_against_moving_that_atom_alone_eV_per_Å2": {"B": [10.8, 51.8, 77.9]}}, "HSE06": {"mean_conductivity_at_300_K_without_free_carriers_W_per_m_K": {"pure": 2510, "1e17 per cm³": 2490, "1e18 per cm³": 2280, "1e19 per cm³": 1430, "1e20 per cm³": 493, "1e21 per cm³": 139}, "defects_per_cm3_that_lower_it_by": {"a tenth": 1.1e+18, "half": 1.4e+19}, "with_1e20_defects_per_cm3": {"fall_at_300_K_percent": 80, "added_thermal_resistivity_at_300_K_m_K_per_kW": 1.6, "conductivity_at_300_K_with_part_of_the_scattering_W_per_m_K": {"the change of the bonds alone, as if the guest had no mass": 512}, "other_conductivities_W_per_m_K": {"at 200 K": {"pure": 5440, "with_defects": 727}, "at 400 K": {"pure": 1700, "with_defects": 452}, "at 600 K": {"pure": 1060, "with_defects": 415}, "with boundaries that limit free paths to 20 nm, at 300 K": {"pure": 79.3, "with_defects": 61.2}, "with boundaries that limit free paths to 100 nm, at 300 K": {"pure": 323, "with_defects": 154}, "with boundaries that limit free paths to 1000 nm, at 300 K": {"pure": 1300, "with_defects": 270}}, "below_which_half_of_the_heat_is_carried_by_relaxation_times_at_300_K": {"frequency_THz": {"pure": 14}, "free_path_nm": {"pure": 580}}, "mean_scattering_rates_of_phonons_at_300_K_per_ns": {"4 THz": {"by_the_defects": 5.8, "by_their_bonds_alone": 5.2, "in_the_pure_crystal": 3.3}, "6 THz": {"by_the_defects": 79, "by_their_bonds_alone": 51, "in_the_pure_crystal": 6.9}, "8 THz": {"by_the_defects": 370, "by_their_bonds_alone": 280, "in_the_pure_crystal": 11}, "12 THz": {"by_the_defects": 230, "by_their_bonds_alone": 240, "in_the_pure_crystal": 17}, "16 THz": {"by_the_defects": 170, "by_their_bonds_alone": 140, "in_the_pure_crystal": 19}, "24 THz": {"by_the_defects": 110, "by_their_bonds_alone": 110, "in_the_pure_crystal": 38}}}, "lowest_resonance": {"frequency_THz": 7.9}, "the_guest's_neighbours": [{"to": "1 C", "distance_Å": 1.32, "stretching_constant_eV_per_Å2": 60.6}, {"to": "2 C", "distance_Å": 1.45, "stretching_constant_eV_per_Å2": 32.4}], "principal_stiffnesses_against_moving_that_atom_alone_eV_per_Å2": {"B": [9.8, 53.1, 78.7]}}, "PBEsol": {"mean_conductivity_at_300_K_without_free_carriers_W_per_m_K": {"pure": 2220, "1e17 per cm³": 2200, "1e18 per cm³": 2040, "1e19 per cm³": 1320, "1e20 per cm³": 468, "1e21 per cm³": 134}, "defects_per_cm3_that_lower_it_by": {"a tenth": 1.3e+18, "half": 1.6e+19}, "with_1e20_defects_per_cm3": {"fall_at_300_K_percent": 79, "added_thermal_resistivity_at_300_K_m_K_per_kW": 1.7, "conductivity_at_300_K_with_part_of_the_scattering_W_per_m_K": {"the change of the bonds alone, as if the guest had no mass": 484}, "other_conductivities_W_per_m_K": {"at 200 K": {"pure": 4770, "with_defects": 708}, "at 400 K": {"pure": 1510, "with_defects": 425}, "at 600 K": {"pure": 934, "with_defects": 382}, "with boundaries that limit free paths to 20 nm, at 300 K": {"pure": 79.5, "with_defects": 61.3}, "with boundaries that limit free paths to 100 nm, at 300 K": {"pure": 319, "with_defects": 153}, "with boundaries that limit free paths to 1000 nm, at 300 K": {"pure": 1210, "with_defects": 266}}, "below_which_half_of_the_heat_is_carried_by_relaxation_times_at_300_K": {"frequency_THz": {"pure": 14}, "free_path_nm": {"pure": 490}}, "mean_scattering_rates_of_phonons_at_300_K_per_ns": {"4 THz": {"by_the_defects": 5.5, "by_their_bonds_alone": 4.9, "in_the_pure_crystal": 4.1}, "6 THz": {"by_the_defects": 68, "by_their_bonds_alone": 47, "in_the_pure_crystal": 8.2}, "8 THz": {"by_the_defects": 330, "by_their_bonds_alone": 250, "in_the_pure_crystal": 13}, "12 THz": {"by_the_defects": 250, "by_their_bonds_alone": 230, "in_the_pure_crystal": 19}, "16 THz": {"by_the_defects": 160, "by_their_bonds_alone": 140, "in_the_pure_crystal": 22}, "24 THz": {"by_the_defects": 98, "by_their_bonds_alone": 100, "in_the_pure_crystal": 42}}}, "lowest_resonance": {"frequency_THz": 8.1}, "the_guest's_neighbours": [{"to": "1 C", "distance_Å": 1.33, "stretching_constant_eV_per_Å2": 57.4}, {"to": "2 C", "distance_Å": 1.46, "stretching_constant_eV_per_Å2": 30.3}], "principal_stiffnesses_against_moving_that_atom_alone_eV_per_Å2": {"B": [8.6, 50.7, 73.0]}}}, "agreement": "At 300 K, 1e20 of these defects per cm³ lower the mean conductivity by 79% in r²SCAN, 80% in HSE06 and 79% in PBEsol. So the methods agree closely on the added resistivity, whose largest value is 1.03 times the smallest. The lowest resonance is at 8.8 THz in r²SCAN, 7.9 THz in HSE06 and 8.1 THz in PBEsol.", "structure": {"host": {"cell_in_Å": {"r²SCAN": {"a": 3.561}, "HSE06": {"a": 3.543}, "PBEsol": {"a": 3.555}}, "sites_in_r²SCAN": [["C", "8a", 0.125, 0.125, 0.125]], "origin_choice": 2, "starting_structure": "a measured one from the Crystallography Open Database"}, "the_guest's_place_in_r²SCAN_as_fractions_of_the_cell": [0.625, 0.432, 0.125], "nearby_atoms_in_r²SCAN_in_Å_from_the_guest_with_x_along_a_and_y_in_the_plane_of_a_and_b": [["B", 0.0, 0.0, 0.0], ["C", 0.0, 1.32, 0.0], ["C", 0.99, -0.39, 1.0], ["C", -1.0, -0.39, -0.99], ["C", 1.84, -1.17, 0.01], ["C", 0.01, -1.17, 1.84], ["C", -0.01, -1.17, -1.84], ["C", -1.84, -1.17, -0.01], ["C", 0.94, 1.77, -0.94], ["C", -0.94, 1.76, 0.94], ["C", 0.9, -2.03, -0.9], ["C", -0.9, -2.03, 0.9], ["C", 1.76, 0.69, -1.76], ["C", -1.76, 0.69, 1.76], ["C", 1.79, 0.67, 1.79], ["C", -1.79, 0.67, -1.79]]}, "notes": {"on all the methods": ["These values are for this defect alone, spread at random, with no clusters or precipitates. The higher concentrations may be far more than the crystal can dissolve.", "A charged defect comes with free carriers or with other defects that balance its charge, and their own scattering is left out, as is any heat that carriers conduct. For a shallow dopant, the free carriers can scatter more than the dopant does.", "Spin–orbit coupling is left out.", "In r²SCAN, the added resistivity at 1e20 per cm³ changes by 0.84% without the finest mesh of wavevectors, by relaxation times, and by 0.25% if the second neighbours' own force constants come from the strain alone.", "In the small supercell, one k-point leaves a force of up to 0.31 eV/Å in r²SCAN on the structure that was relaxed with several. So the defect feels its periodic images strongly there, and the other methods' differences from r²SCAN are less sure.", "The pure crystal's own force constants and scattering rates were calculated once beforehand, in 65 core-hours, which the runs below leave out.", "VASP prints its BRMIX warning once in a charged cell's first, rough run, since that starts from neutral atoms' density. That one is harmless."]}, "run_times": ["r²SCAN relaxation in VASP (65 atoms): 177 s on 32 vCPUs (AMD EPYC).", "r²SCAN relaxation in VASP, 2 runs (65 to 217 atoms): 27 to 452 s each on 16 vCPUs (AMD EPYC).", "r²SCAN force constants in VASP, 3 runs (65 to 217 atoms): 790 to 1,541 s each on 16 vCPUs (AMD EPYC).", "the change in the force constants, and the supercell's stability, 4 runs: 1 to 2 s each on 4 vCPUs (AMD EPYC, Intel Xeon).", "the T-matrix, and the Boltzmann equation in phono3py, 3 runs: 256 to 269 s each on 16 vCPUs (AMD EPYC, Intel Xeon).", "the scattering's phase shifts, for any resonances, 3 runs: 60 to 98 s each on 16 vCPUs (AMD EPYC, Intel Xeon).", "HSE06 relaxation in VASP (65 atoms): 145 s on 16 vCPUs (AMD EPYC).", "HSE06 force constants in VASP (65 atoms): 1,109 s on 16 vCPUs (AMD EPYC).", "PBEsol relaxation in VASP (65 atoms): 45 s on 16 vCPUs (Intel Xeon).", "PBEsol force constants in VASP (65 atoms): 120 s on 16 vCPUs (AMD EPYC)."]}